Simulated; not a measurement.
{"formula": "Ba2LaPd9", "space_group": "R-3m", "property": "relaxed structure and formation energy", "method": {"name": "r²SCAN", "program": "dft", "known_error": "On alloys and other crystals with few anions or none in our tests, it missed measured formation enthalpies by 0.05 eV per atom and volumes by 1.5% on average. Its competing phases and elements may have used any of our builds. Put on one zero, their energies agreed within 0.13 meV per atom in nine of ten, but about one magnetic run in fifty ended in another state."}, "notes": ["A learned potential took the relaxation's first steps, and DFT finished it. No distortion of lower symmetry was looked for, except any that an order of spins or orbitals brings, so the crystal may be unstable against one.", "The hull is built from a list of measured and predicted phases of these elements, in the same method. Most of those were relaxed by a learned potential and then loosely by DFT, which in a few left the potential's cell as it was.", "In our tests the cohesive energies of 22 transition metals missed by 0.4 eV per atom on average, and a compound carries its elements' errors in proportion.", "The states at the Fermi level are averaged over about 0.1 eV.", "A label such as Pd1 counts that element's sites, in the structure's order.", "Our list of phases has no other structure of this formula, so none was compared."], "structure": {"cell": {"a": 5.464, "c": 27.743}, "sites": [["Ba", "6c", 0, 0, 0.1401], ["La", "3a", 0, 0, 0], ["Pd", "3b", 0, 0, 0.5], ["Pd", "6c", 0, 0, 0.3326], ["Pd", "18h", 0.1664, 0.8336, 0.4141]], "relaxed_in": "r²SCAN", "before_relaxation": {"source": "a calculated one from the Alexandria database", "space_group": "R-3m", "cell": {"a": 5.527, "c": 27.976}, "sites": [["Ba", "6c", 0, 0, 0.1401], ["La", "3a", 0, 0, 0], ["Pd", "3b", 0, 0, 0.5], ["Pd", "6c", 0, 0, 0.3325], ["Pd", "18h", 0.1664, 0.8336, 0.414]]}}, "values": {"formation_energy_eV_per_atom": -0.602, "energy_above_hull_meV_per_atom": 19, "cohesive_energy_eV_per_atom": 4.34, "band_gap_eV": 0.0, "states_at_fermi_level_per_eV_per_atom": 0.45, "unenhanced_sommerfeld_coefficient_mJ_per_K2_per_mol_of_atoms": 1.07, "density_g_per_cm3": 9.52, "volume_Å3_per_atom": 19.93, "magnetic_order": "none", "dimensions_of_bonding": 3, "is_polar": false, "nearest_neighbours_Å": {"Pd–Pd": 2.72, "La–Pd": 3.15, "Ba–Pd": 3.19}, "neighbours": {"Ba": "12 Pd (6 at 3.19, 3 at 3.24 and 3 at 3.50 Å), 3 Ba at 3.48 Å and 1 La at 3.89 Å", "La": "18 Pd (6 at 3.15 and 12 at 3.53 Å) and 2 Ba at 3.89 Å", "Pd1": "6 Pd at 2.86 Å and 6 Ba at 3.24 Å [icosahedron]", "Pd2": "9 Pd (3 at 2.72, 3 at 2.76 and 3 at 3.16 Å) and 3 La at 3.15 Å", "Pd3": "7 Pd at 2.72 to 2.86 Å, 3 Ba (2 at 3.19 and 1 at 3.50 Å) and 2 La at 3.53 Å [icosahedron]"}, "lowest_mixture_of_other_formulas": [{"formula": "BaPd2", "space_group": "Fd-3m", "share_of_atoms": 0.5, "formation_energy_eV_per_atom": -0.648, "structure_is_from": "the Materials Project"}, {"formula": "LaPd5", "space_group": "P6/mmm", "share_of_atoms": 0.5, "formation_energy_eV_per_atom": -0.594, "structure_is_from": "the Materials Project"}], "energy_above_that_mixture_meV_per_atom": 19}, "notes_on_the_results": {"notes": ["The formation energy is relative to bcc Ba, double hcp La and fcc Pd (ferromagnetic in r²SCAN, unlike the real metal; the moments lower that metal by about 10 meV per Pd atom).", "The relaxed crystal is itself among the listed phases, one from Alexandria.", "No lower state came from starting with parallel spins."]}, "run_times": {"relaxation_and_ground_state": ["The learned potential PET-MAD, first guess at the structure, which DFT may not use (12 atoms): 21 s on 4 vCPUs (AMD EPYC).", "r²SCAN single point, 5 runs (12 atoms): from 10 s (196 k-points, light settings) to 84 s (196 k-points, spin-polarised, light settings) on 4 vCPUs, summing to 2.4 min.", "r²SCAN relaxation (12 atoms, 196 k-points, 5 steps): 28 s on 4 vCPUs (Intel Xeon Platinum 8488C).", "r²SCAN single point with band energies (12 atoms, 196 k-points, bands at 98 k-points): 42 s on 4 vCPUs (Intel Xeon Platinum 8175M).", "Together these used 16 vCPU-minutes."]}}